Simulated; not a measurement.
{"formula": "CaAg7F12", "space_group": "Immm", "property": "electric field gradients and quadrupole couplings", "method": {"name": "r²SCAN", "program": "dft", "known_error": "In our tests on 74 crystals, none a known magnet or with a U, 83 quadrupole couplings lay typically 10% from the measured ones, but small ones can be far off, and in four salts with nearly degenerate d orbitals Fe's Mössbauer splittings were mostly 1.6 to 3 times too large."}, "notes": ["The gradients are for atoms at rest. Vzz is the tensor's principal value of largest size. A coupling is the size of eQVzz/h, for the isotope's tabulated quadrupole moment Q (Stone, IAEA, INDC(NDS)-0833, 2021). A site's number counts its element's sites in the structure's order.", "The remaining notes are on the crystal's structure and ground state.", "Without a U, r²SCAN can turn an insulating oxide or halide with moments into a metal.", "r²SCAN can give a metal moments that are too large, or that the real one lacks, and can choose the wrong order."], "structure": {"cell": {"a": 7.724, "b": 8.01, "c": 9.863}, "sites": [["Ag", "2a", 0, 0, 0], ["Ag", "2b", 0, 0.5, 0.5], ["Ag", "2c", 0.5, 0.5, 0], ["Ag", "8k", 0.25, 0.25, 0.25], ["Ca", "2d", 0.5, 0, 0.5], ["F", "8l", 0, 0.3013, 0.162], ["F", "8m", 0.2518, 0, 0.1516], ["F", "8n", 0.2927, 0.3348, 0]], "relaxed_in": "r²SCAN", "starting_structure": "a calculated one from the Alexandria database"}, "values": {"sites": {"Ag1": {"Vzz_1e21_V_per_m2": 7.35, "asymmetry": 0.6}, "Ag2": {"Vzz_1e21_V_per_m2": 10.2, "asymmetry": 0.51}, "Ag3": {"Vzz_1e21_V_per_m2": -4.67, "asymmetry": 0.19}, "Ag4": {"Vzz_1e21_V_per_m2": -1.81, "asymmetry": 0.36}, "Ca": {"Vzz_1e21_V_per_m2": 4.52, "asymmetry": 0.4, "Vzz_axis": "along a", "isotope": "43Ca", "quadrupole_coupling_size_MHz": 4.46, "highest_NQR_line_MHz": 0.94}, "F1": {"Vzz_1e21_V_per_m2": 8.78, "asymmetry": 0.45}, "F2": {"Vzz_1e21_V_per_m2": 6.15, "asymmetry": 0.22}, "F3": {"Vzz_1e21_V_per_m2": 9.14, "asymmetry": 0.26}}}, "ground_state": {"method": "r²SCAN", "program": "dft", "energy_above_hull_meV_per_atom": 63, "magnetic_order": "ferromagnetic"}, "notes_on_the_results": {"notes": ["At Ag1, Ag2, Ag3, Ag4, F1, F2 and F3, a coarser mesh of k-points may change the gradient by up to a quarter, or by 0.04 × 10²¹ V/m² where it is small.", "The gradients are those of the magnetic state, whose order, uneven filling of the orbitals or slight distortion can give a site a gradient or an asymmetry that the structure's symmetry forbids. Where it makes a site's atoms differ, the largest is given. Vzz runs from −1.81 to −1.73 at Ag4. An NQR line leaves out the hyperfine field of that order, which would split it.", "The remaining notes are on the crystal's structure and ground state.", "The crystal's relaxation began in space group Im-3 with 20 atoms in the primitive cell, and didn't keep that symmetry.", "The ground state's Fermi level lies about 0.5 eV below a gap of about 1.1 eV, with 6 holes between them for every 40 atoms."]}, "run_times": {"this_property": ["r²SCAN single point with electric field gradients, 2 runs (40 atoms, spin-polarised): 1.8 min (96 k-points) and 2.7 min (160 k-points) on 16 vCPUs (Intel Xeon)."]}}